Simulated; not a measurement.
{"formula": "SrFe2As2", "space_group": "I4/mmm", "property": "relaxed structure and ground state", "method": {"name": "RPBE", "program": "dft", "in_general": "The crystal is relaxed with density functional theory in a plane-wave PAW code, using RPBE, a GGA functional, with spin. DFT starts from a learned potential's guess (PET-MAD or PET-OMat) where that lies near the starting structure, and from the starting structure too where the guess goes far. A few collinear magnetic orders are tried wherever a moment survives, and the relaxation keeps the starting symmetry unless such an order lowers it. All this is at 0 K, for perfectly ordered crystals, without zero-point energy, spin–orbit coupling, a Hubbard U or long-range dispersion forces."}, "structure": {"cell": {"a": 4.006, "c": 12.413}, "sites": [["Sr", "2a", 0, 0, 0], ["Fe", "4d", 0, 0.5, 0.25], ["As", "4e", 0, 0, 0.3586]], "relaxed_in": "RPBE", "starting_structure": "a measured one from the Crystallography Open Database", "before_relaxation": {"space_group": "I4/mmm", "cell": {"a": 3.924, "c": 12.364}, "sites": [["Sr", "2a", 0, 0, 0], ["Fe", "4d", 0, 0.5, 0.25], ["As", "4e", 0, 0, 0.36]]}}, "values": {"volume_Å3_per_atom": 19.92, "density_g_per_cm3": 5.82, "formation_energy_eV_per_atom": -0.503, "band_gap_eV": 0.0, "magnetic_order": "antiferromagnetic", "net_spin_moment_μB_per_formula_unit": 0.0, "largest_atomic_spin_moment_μB": 2.22}, "measured": ["Measured at 297 K: a = 3.924 Å and c = 12.364 Å (Journal of Physics: Condensed Matter 20, 452201_1, 2008; COD 9016374). The relaxed volume is 4.6% larger. In the measured cell, the relaxed fractional coordinates put every atom within 0.02 Å of its measured place."], "notes_on_the_results": {"notes": ["Relaxed SrFe₂As₂: space group I4/mmm, 5 atoms in the primitive cell, 19.92 Å³ per atom, 5.82 g/cm³", "Neighbours: Sr has 8 As at 3.33 Å [SrAs₈ cube]. Fe has 4 As at 2.41 Å and 4 Fe at 2.83 Å [FeAs₄ tetrahedron]. As has 4 Fe at 2.41 Å and 4 Sr at 3.33 Å. The shortest Sr–Fe distance is 3.69 Å.", "Formation energy: −0.503 eV per atom, from fcc Sr (space group Fm-3m, ferromagnetic in RPBE, unlike the real metal), ferromagnetic bcc Fe (space group Im-3m) and grey As (space group R-3m).", "Magnetism: antiferromagnetic, with no net moment. Spins are opposed in half of the Fe–Fe pairs at 2.83 Å and in all at 4.01 Å. The moments within atomic spheres, whose radii are about 0.4 of each atom's shortest bond and so grow with it, are Fe ±2.22 μB.", "This is the lowest state found from 23 collinear starts. On one structure close to the final one, rougher runs with fewer k-points give the states these energies in meV per Fe, by the share of Fe–Fe pairs that are opposed: this order (half at 2.83 Å and all at 6.21 Å), −219; half at 2.83 Å and none at 6.21 Å, −206; all at 2.83 Å and all at 6.21 Å, −117; all at 2.83 Å and none at 6.21 Å, −99; parallel, 0. With each relaxed and with the full k-points, this state lies 137 meV per Fe below the state without moments. The list leaves out further states, from +7.2 up.", "This order strains the crystal by up to 1.1%, which is averaged out in the structure above.", "Band gap (RPBE): none, as the valence and conduction bands overlap, by at least 0.16 eV. The density of states at the Fermi level, averaged over about 0.1 eV, is 0.22 per eV per atom."]}, "run_times": {"this_calculation": ["RPBE single point, 27 runs: from 3 s (5 atoms, 400 k-points, light settings) to 18 s (20 atoms, 100 k-points, spin-polarised, light settings) on 4 vCPUs (AMD EPYC), summing to 3.4 min.", "RPBE single point, 5 runs (spin-polarised): from 6 s (10 atoms, 288 k-points, light settings) to 21 s (20 atoms, 400 k-points) on 16 vCPUs, summing to 60 s.", "RPBE relaxation, 2 runs (5 atoms, 400 k-points): 10 s (6 steps) and 10 s (spin-polarised, 7 steps) on 4 vCPUs (AMD EPYC).", "RPBE relaxation, 2 runs (spin-polarised, 6 steps): 11 s (10 atoms, 200 k-points) and 36 s (20 atoms, 100 k-points) on 16 vCPUs.", "RPBE single point with band energies, 3 runs (10 atoms, 800 k-points, spin-polarised): from 9 s (bands at 21 k-points) to 39 s (bands at 592 k-points) on 16 vCPUs (AMD EPYC), summing to 65 s.", "Together these used 61 vCPU-minutes."]}}